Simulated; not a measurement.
{"formula": "NaMg3(HAsO4)2(AsO4)", "space_group": "C2/c", "property": "effective masses", "method": {"name": "r²SCAN without spin–orbit coupling or phonons, as the bare bands' conductivity masses, averaged over each edge's carriers at 300 K", "program": "The DFT code and BoltzTraP2 26.3.1", "known_error": "We have no test on bands as narrow as its holes', whose masses depend strongly on the functional, and whose real carriers often hop as small polarons, while in our tests the electrons' masses of 12 semiconductors were 8% off HSE06's."}, "notes": ["A carrier's mass is the harmonic mean over directions.", "The distance to the next band is the least at one k-point, among the states within 0.1 eV of the edge.", "Coordinates of k are in the reciprocal axes of the conventional cell.", "The remaining notes are on the crystal's structure and ground state.", "The gap in r²SCAN is typically 20 to 30% too narrow, by our tests."], "values": {"electron_mass_mₑ": 0.45, "electron_masses_by_direction_mₑ": {"at 25° from [101]": 0.43, "along b": 0.44, "at 9° from [10−1]": 0.48}, "electron_density_of_states_mass_mₑ": 0.44, "effective_density_of_conduction_states_at_300_K_per_cm3": 7.3e+18, "conduction_bottom_at": "Γ", "distance_to_the_next_conduction_band_eV": 1.74, "hole_mass_mₑ": 5.4, "hole_masses_by_direction_mₑ": {"at 9° from a": 2.3, "along b": 15, "at 9° from the normal to the ab plane": 16}, "hole_density_of_states_mass_mₑ": 7.0, "effective_density_of_valence_states_at_300_K_per_cm3": 4.6e+20, "valence_top_at": "zone-boundary point k = (0, 1, 0)", "distance_to_the_next_valence_band_eV": 0.0}, "structure": {"cell": {"a": 11.958, "b": 12.318, "c": 6.752, "beta": 112.6}, "sites": [["Na", "4e", 0, 0.0275, 0.25], ["Mg", "4e", 0, 0.7233, 0.25], ["Mg", "8f", 0.2079, 0.1609, 0.6184], ["H", "8f", 0.1131, 0.5082, 0.305], ["As", "4e", 0, 0.3134, 0.25], ["As", "8f", 0.218, 0.1149, 0.1113], ["O", "8f", 0.0346, 0.2351, 0.4733], ["O", "8f", 0.1172, 0.3958, 0.2714], ["O", "8f", 0.1292, 0.4071, 0.8343], ["O", "8f", 0.1477, 0.0045, 0.5917], ["O", "8f", 0.155, 0.1789, 0.8744], ["O", "8f", 0.2124, 0.1862, 0.3175]], "relaxed_in": "r²SCAN", "starting_structure": "a calculated one from the Materials Cloud three-dimensional crystals database, as copied in the data set Massive Atomic Diversity"}, "ground_state": {"method": "r²SCAN", "program": "dft", "energy_above_hull_meV_per_atom": 0, "magnetic_order": "none"}, "run_times": {"this_property": ["r²SCAN single point with band energies, 6 runs (42 atoms, 24 k-points): from 15 s (bands at 39 k-points) to 91 s (bands at 320 k-points) on 16 vCPUs (AMD EPYC), summing to 4.5 min.", "BoltzTraP2, band interpolation and Boltzmann transport (42 atoms, 11 bands, 554 irreducible k-points): 21 s on 4 vCPUs (AMD EPYC).", "Together these used 74 vCPU-minutes."]}}